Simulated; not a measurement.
{"film": "Mo", "face": "Mo(110)", "precursor": "MoBr4", "co_reactants": ["CH3CH(CH3)OH"], "about": "A calculated cycle of thermal atomic layer deposition (ALD), in growth on one face of the film itself, so it says nothing of nucleation on another material. Its values are calculated, and use a measurement only where they say so. The precursor and the process may never have been tried, and volatility wasn't calculated. * marks an adsorbed species, (g) a gas and (s) a solid. Formulas show which atoms are joined, and no multiple bonds.", "caveat": "In rev-vdW-DF2's tests of this slab with Cl, CO and an adatom, a finer k-mesh than the energies' moved an energy of adsorption by up to 0.03 eV (1.5%), a wider cell (where the site was the same) by 0.02 eV (0.8%), and more held layers by 0.02 eV (0.9%), where the percentages are of those energies' mean size.", "series": ["Thermal ALD on Mo(110) with CH3CH(CH3)OH, in which the metal's precursor changes", "Thermal ALD on Mo(110) from MoBr4, in which the co-reactant changes", "Thermal ALD from MoBr4 and CH3CH(CH3)OH, in which the film or its face changes"], "conditions": "MoBr4 at 10 Pa for 2 s, then CH3CH(CH3)OH at 100 Pa for 10 s, each followed by 5 s in vacuum.", "method": {"slab": "The slab was cut from the crystal at rev-vdW-DF2's lattice (a = 3.149 Å), and is 6.7 Å thick, with its lowest 50% of atoms held.", "dft": "Plane-wave PAW DFT in our DFT code. Each adsorbed fragment and each step was calculated alone on a slab about 11 to 14 Å wide. Learned potentials proposed poses and paths, and rev-vdW-DF2 gave the structures and the adsorbates' harmonic vibrations. r²SCAN+rVV10, optB88-vdW and RPBE are single points on those. optB88-vdW is close kin to rev-vdW-DF2, so their agreement shows little. RPBE has no dispersion, and can leave a molecule unbound on those structures, which acts as a false barrier to its landing, so its kinetics means little for bulky precursors.", "network": "The steps were listed by rule: the loss of each ligand, the scissions of small fragments, chosen transfers of H and of ligands, and the ways to volatile products. A step outside that list may be faster. A metal complex or silane that any of our cycles doses is taken only in the pose in which it lands, even where a step makes it on the face. Some have a form that is lower by 0.2 to about 2 eV, so such a step can be far too slow. A larger ligand breaks down only by the one or two routes that a rough search with the learned potential PET-MAD found easiest, and takes H in one order. That choice matters: for one Ru precursor, adding other cycles' carbon fragments cut the growth 7 to 600 times, and the precursor's own deposition thousands of times.", "rates": "Harmonic transition-state theory, on the adsorbates' own modes less a saddle's lowest, with those under 50 cm⁻¹ raised to that, and ideal gases with their full entropy. There's no tunnelling, and equivalent paths count once. Diffusion and a molecule's landing in its adsorbed state are assumed to have no barrier. An atom joins or leaves a solid, with no barrier, as a bare adatom. On a flat face a lone one usually lies well above the solid, so the last ligand may leave more easily at a real step or island. A metal atom can also do so with one of the face's O, as at a kink, and in a further run with one halogen. Either can give etching, which may or may not be real. Where DFT's layers of a compound film's own elements, or of Al or Zn, gather into islands, atoms also pass straight between those and the solids, which can speed etching as well as growth, though a step's values are a lone adatom's. Other atoms first have to leave theirs.", "simulation": "Our own mean-field rate equations, with 15 sites a nm² and nothing fitted to measurements, ran from the clean face for up to 100 cycles. Residues can go on building up for thousands, so even a growth that isn't marked as still changing may later fall, or stop. By-products never return, one with a metal, Si or B but no C or H leaves no faster than its vapour pressure in that functional allows (where it isn't also a reactant, and the calculated solids and 100 Pa of O2 can make it up; RPBE's is often many powers of ten above the others', and can give false etching), and the face keeps its structure. In a cycle, residues stay on top and block the face, and a solid that their chemical potentials favour is only noted. The precursor was also run by itself, on the steps that all its cycles on this face share, and once more with its metal's carbides, nitrides, oxides and phosphides free to grow and one atomic layer of the film within reach. Any carbon of its own can also become graphite, with no barrier, in a third such run, and in no other. In those three its own O, and its N except on a nitride, are crowded as its other fragments are. No other solid has a surface of its own, so the model can miss the growth of an oxide that ends a real window. The cycles ended sooner only where they repeated exactly, or were very slow to integrate. Any others are marked as still changing if their deposit varied by over 5% plus 0.005 atoms a nm² in the last 30, unless they swing. A swing's mean can depend on the time steps. Bare foreign adatoms that are under 1e-20 a site name no solid, unless the face also holds islands of them, or bare carbon chains.", "crowding": "A fragment's binding weakens as in DFT's layers of it, or of one with the same two or more atoms other than H, and steeply beyond the densest, which a small cell can make too sharp for a large ligand. Any other, and NH3, is raised by the layer's spreading pressure times its van der Waals footprint, and if it's volatile by at most its binding. Any attraction in DFT's layers is left out, unless single atoms gather into islands. A gas with a calculated vapour pressure counts as volatile above 1e-4 Pa, a sharp switch that can itself start or stop the growth. Only this cycle's own layers lend their curves, so another cycle on this face may crowd the same fragment differently. A molecule that may lie on top of the layer takes almost no room, so one that evaporates slowly can pile up past a layer. A metal complex's saddle is raised as its reactants are, and any other by the mean of its two sides. There are no hydrogen bonds between unlike species, so NH3 and H2O are hindered too much. In 5678 of our rev-vdW-DF2 calculations of a fragment or a saddle in a layer of another, made after this rule was chosen, the mean rise was 0.52 eV, and 0.80 eV by this rule, whose mean error was 0.50 eV (77% of the rises' mean size). 40% of those layers were of O, CO, Cl or F, and 75% on pure metals. A full layer can jam, since a step's products need their whole size in it, which can give a false lack of growth. Growth can be very sensitive to those sizes: making one residue 7% smaller cut one cycle's a hundredfold, and giving fragments that differ only in H their own sizes, in place of one, moved some onsets by over 200 K, in several functionals alike. The model also assumes that H crowds only H, that bare metal atoms crowd only each other, that a co-reactant's own O, N, halogen, Si, B, Al or Zn species crowd only each other (but for O beside a halide or oxide precursor), and that all the rest crowd each other. In DFT's layers those groups do crowd each other. The assumption stands in for a real layer's defects and for reactions on top of it, so the groups' amounts can add up to more than a real face holds. One further run has a single group. Where a layer was calculated in two cells, and its lone fragment binds more strongly in the wider one than in the narrower, that gain is left out, as is any smaller repulsion."}, "checks_against_measurements": ["This model missed our pass mark against published processes (70% of each outcome right, and temperatures within 50 K, better than guessing their median and 75% in order). So did an earlier version, whose cases guided its changes. It ran at its own doses, on flat faces, and is fitted to no case, but wasn't built blind to any. Growth counted, self-limited or not, at any temperature that the paper tried, unless one foreign solid stayed favoured. The figures are rev-vdW-DF2's. Its new cases are too few for a pass. Of 6 processes that grew the metal, it grew it in 3, but all of those are just old cases with one more dose. In 6 that grew an oxide or a nitride, it grew no metal, but nothing else either. For 7 precursors, its temperatures of decomposition were a mean 219 K from the published ones (42% of the absolute temperature; +162 K with its sign), or 120 K (23%; +40 K) if their carbon can become graphite, against 85 K for guessing their median. Many of the published ones are only upper bounds, and one is disputed. On the old cases, which are no test of the changes, it grew the metal in 19 of the 24 that did (RPBE in 4, and rev-vdW-DF2 in 2 if every adsorbate crowds every other), and wrongly in 3 of the 11 that didn't. It was off by 78 K (16%; +58 K) in 18 lowest reported temperatures of growth, against 47 K for guessing, and by 267 K (50%; +255 K) in 8 of decomposition, or 126 K (24%; +37 K) with graphite, against 86 K. Temperatures outside 50 to 650 °C count as those ends, and without graphite 9 of the 15 precursors didn't decompose below 650 °C. Most of the processes that grew the metal burn the ligands of Ru, Rh or Ir, and none confirms the model's growth from a chloride, or of a silicide or an aluminide.", "Against the tabulated enthalpies of 26 whole reactions of 12 precursors (halides, carbonyls and RuO₄), for each molecule of precursor, the mean absolute error was 1.57 eV (47% of the mean size) in rev-vdW-DF2, 1.59 (47%) in r²SCAN+rVV10, 1.94 (57%) in optB88-vdW and 1.76 (52%) in RPBE. Every one was too far uphill in every method, so the methods' spread doesn't show this error. VASP repeated three of them in all but RPBE, and was a further 0.05 to 0.36 eV uphill (2% to 13% of the error). In rev-vdW-DF2, 93 differences between them of over 0.3 eV (5.1 on average) were 15% off, and 95% had the right sign. So rev-vdW-DF2 missed our pass mark (0.5 eV and 15%). For 3 that burn two precursors' ligands, the mean absolute error was 5.53 eV (8.9% of the mean size) in rev-vdW-DF2, 4.46 (7.1%) in r²SCAN+rVV10, 5.67 (9.1%) in optB88-vdW and 4.88 (7.8%) in RPBE. So rev-vdW-DF2 missed our pass mark (the same).", "Against 15 barriers of small molecules on Ru, Rh, Ir and NiAl, derived from measurements (three are those of functionals that match molecular beams, one of them RPBE), the mean absolute error was 0.41 eV (46% of the mean size) in rev-vdW-DF2, 0.50 (55%) in r²SCAN+rVV10, 0.35 (39%) in optB88-vdW and 0.16 (18%) in RPBE. On average rev-vdW-DF2 put the 7 from the gas 0.56 eV (77%) too low, the 5 splittings on the surface 0.29 eV (31%) too low and the 3 recombinations 0.28 eV (22%) too high. In rev-vdW-DF2, 29 differences between them of over 0.2 eV (0.87 on average) were 58% off, and 86% had the right sign. So rev-vdW-DF2 missed our pass mark (0.2 eV and 25%, with differences under 50% off and 85% right in sign). RPBE met it. Trends between faces are barely tested. No measured case had a halogen, a precursor or a large ligand, or was on Mo or a silicide.", "Against 9 binding energies of H, O and small molecules on Ru, Rh and Ir, derived from measurements, the mean absolute error was 0.33 eV (29% of the mean size) in rev-vdW-DF2, 0.49 (43%) in r²SCAN+rVV10, 0.33 (29%) in optB88-vdW and 0.29 (25%) in RPBE. In rev-vdW-DF2, all of them were too strong. RPBE's error is mostly that of NH₃ and two alkanes, which it binds too weakly or not at all. In rev-vdW-DF2, 7 differences between them of over 0.2 eV (0.61 on average) were 25% off, and 100% had the right sign. So rev-vdW-DF2 missed our pass mark (0.2 eV and 25%, with differences under 50% off and 85% right in sign). Trends between faces are barely tested. No measured case had a halogen, a precursor or a large ligand, or was on Mo or a compound."], "this_network": {"fragments": 65, "steps": {"with a saddle": 87, "with no saddle on their lowest proposed path": 4, "with an estimated top": 6, "dropped, since a fragment of theirs falls apart by itself": 2}, "layers": 11}, "how_steps_are_given": "Each functional's list is the reaction energy and the barrier (electronic, in eV), and log10 of the rate constant per second at 200, 300 and 400 °C. All are for the bare face, and count from reactants that lie apart, so crowding changes them. A rate is the constant times each reactant's coverage, and a landing's is for one site at its dose's pressure. The bonds and the prefactor are rev-vdW-DF2's, and the prefactor goes with the electronic barrier at 300 °C. The lists of fastest steps rank only scissions, chosen transfers and desorption, and not additions or most other reverse steps, which may be faster.", "cycle": {"simulation": "rev-vdW-DF2's at 400 °C", "outcome": "no growth of Mo", "route": "A closed route for one unit of film, which doesn't run at any useful rate. It's pieced together from the commonest steps in any of that simulation's cycles, with a preference for taking up a co-reactant and for ordinary by-products.", "net": {"reaction": "MoBr4(g) + 2 CH3CH(CH3)OH(g) → Mo(s) + 2 CH3C(CH3)O(g) + 4 HBr(g)", "electronic energy, and free energy at 200, 300 and 400 °C with each gas at 1 bar, in eV": {"rev-vdW-DF2": [2.29, -0.24, -0.66, -1.08], "r²SCAN+rVV10": [2.94, 0.41, -0.01, -0.43], "optB88-vdW": [2.55, 0.02, -0.4, -0.82], "RPBE": [2.22, -0.31, -0.73, -1.15]}, "agreement": "The functionals agree on the sign at 300 °C, where they differ by up to 0.72 eV, or 160% of its mean size.", "by_other_methods": {"about": "Enthalpy at 298 K, partly from measurement. The gases and the solid's free atoms are in each method, in Gaussians, with rev-vdW-DF2's vibrations. The atoms condense by their elements' measured enthalpies of sublimation (CRC Handbook, 2000), and a compound forms from its elements in rev-vdW-DF2. It has no spin–orbit coupling, whose lowering of a heavy atom would put deposition further downhill. No rate or simulation uses it. Against the tabulated enthalpies of 12 reductions of gaseous halides and oxides by H₂, the mean absolute error was 0.46 eV (20% of the mean size) in ωB97M-V, 0.55 (23%) in ωB97M(2) and 0.35 (15%) in CCSD(T). So ωB97M-V missed our pass mark (0.5 eV and 15%). On the 26 reactions by which the slabs' methods were checked, the mean absolute error was 0.72 eV (21% of the mean size) in ωB97M-V, 0.85 (25%) in ωB97M(2) and 0.32 (9.4%) in CCSD(T). On the 3 that burn ligands, the mean absolute error was 1.68 eV (2.7% of the mean size) in ωB97M-V, 1.68 (2.7%) in ωB97M(2) and 0.32 (2.1%) in CCSD(T) (on the 1 that gave a value). No scored case had Rh or Ir.", "enthalpy_at_25_°C_eV": {"CCSD(T)": 1.07, "ωB97M-V": 0.9, "ωB97M(2)": 1.37}}}, "doses": [{"dose": "MoBr4", "sum": "MoBr4(g) → Mo(s) + 4 Br*", "steps": [{"step": "MoBr4(g) → MoBr4*", "rev-vdW-DF2": [-6.38, 0.0, 3.6, 3.6, 3.5], "r²SCAN+rVV10": [-6.63, 0.0, 3.6, 3.6, 3.5], "optB88-vdW": [-6.23, 0.0, 3.6, 3.6, 3.5], "RPBE": [-4.08, 0.0, 3.6, 3.6, 3.5]}, {"step": "MoBr4* → MoBr2* + 2 Br*, with no saddle by assumption", "note": "Many starts of MoBr4* fell apart as they relaxed on the learned potential PET-MAD, so the simulation lets it split and rejoin with no saddle, beside any path that has one. DFT didn't test that.", "reaction_energy_eV": {"rev-vdW-DF2": -0.76, "r²SCAN+rVV10": -0.69, "optB88-vdW": -0.8, "RPBE": -1.07}}, {"step": "MoBr2* → MoBr* + Br*", "rev-vdW-DF2": [-0.09, 0.23, 10.0, 10.5, 10.8], "r²SCAN+rVV10": [-0.15, 0.16, 10.8, 11.1, 11.3], "optB88-vdW": [-0.06, 0.29, 9.4, 9.9, 10.3], "RPBE": [-0.02, 0.43, 7.9, 8.7, 9.3], "bonds_at_the_saddle": "Mo–Br 3.33 Å", "log10_prefactor": 12.5}, {"step": "MoBr* → Mo* + Br*", "note": "Its lowest proposed path had no saddle. Any further barrier is the height of a pose on that path over the lowest one.", "rev-vdW-DF2": [-0.31, 0.0, 13.0, 13.1, 13.1], "r²SCAN+rVV10": [-0.32, 0.0, 13.0, 13.1, 13.1], "optB88-vdW": [-0.29, 0.0, 13.0, 13.1, 13.1], "RPBE": [-0.22, 0.0, 12.9, 12.8, 12.7], "log10_prefactor": 13.1}, {"step": "Mo* → Mo(s)", "reaction_energy_eV": {"rev-vdW-DF2": -1.12, "r²SCAN+rVV10": -1.18, "optB88-vdW": -1.03, "RPBE": -0.99}}]}, {"dose": "CH3CH(CH3)OH", "sum": "2 CH3CH(CH3)OH(g) + 4 Br* → 2 CH3C(CH3)O(g) + 4 HBr(g)", "steps": [{"step": "CH3CH(CH3)OH(g) → CH3CH(CH3)OH*", "times": "2", "rev-vdW-DF2": [-1.03, 0.0, 5.0, 5.0, 4.9], "r²SCAN+rVV10": [-1.19, 0.0, 5.0, 5.0, 4.9], "optB88-vdW": [-1.08, 0.0, 5.0, 5.0, 4.9], "RPBE": [-0.13, 0.0, 2.0, 1.9, 1.9]}, {"step": "CH3CH(CH3)OH* → CH3CH(CH3)O* + H*", "times": "2", "rev-vdW-DF2": [-1.58, 0.28, 11.7, 12.0, 12.1], "r²SCAN+rVV10": [-1.7, 0.29, 11.6, 11.9, 12.1], "optB88-vdW": [-1.6, 0.3, 11.5, 11.8, 12.0], "RPBE": [-1.34, 0.37, 10.8, 11.2, 11.5], "bonds_at_the_saddle": "O–H 1.18 Å", "log10_prefactor": 14.4}, {"step": "CH3CH(CH3)O* → CH3C(CH3)O* + H*", "times": "2", "rev-vdW-DF2": [0.02, 0.81, 5.9, 7.1, 8.0], "r²SCAN+rVV10": [-0.02, 0.83, 5.6, 6.9, 7.8], "optB88-vdW": [0.09, 0.9, 4.9, 6.2, 7.3], "RPBE": [0.21, 0.97, 4.2, 5.7, 6.8], "bonds_at_the_saddle": "C–H 1.57 Å", "log10_prefactor": 14.2}, {"step": "CH3C(CH3)O* → CH3C(CH3)O(g)", "times": "2", "rev-vdW-DF2": [1.91, 1.91, -1.8, 1.7, 4.1], "r²SCAN+rVV10": [2.15, 2.15, -4.3, -0.3, 2.4], "optB88-vdW": [1.95, 1.95, -2.1, 1.4, 3.9], "RPBE": [0.7, 0.7, 11.2, 12.4, 13.1], "log10_prefactor": 18.6}, {"step": "Br* + H* → HBr*", "times": "4", "rev-vdW-DF2": [2.56, 2.64, -13.7, -8.8, -5.3], "r²SCAN+rVV10": [2.78, 2.86, -16.1, -10.8, -7.0], "optB88-vdW": [2.56, 2.62, -13.5, -8.6, -5.2], "RPBE": [2.48, 2.48, -12.5, -7.8, -4.5], "bonds_at_the_saddle": "Br–H 1.47 Å", "log10_prefactor": 14.4}, {"step": "HBr* → HBr(g)", "times": "4", "rev-vdW-DF2": [0.52, 0.52, 9.7, 10.5, 11.1], "r²SCAN+rVV10": [0.58, 0.58, 9.0, 9.9, 10.6], "optB88-vdW": [0.5, 0.5, 9.8, 10.6, 11.2], "RPBE": [-0.05, 0.0, 13.0, 13.1, 13.1], "log10_prefactor": 15.1}]}]}, "competing_reactions": {"fastest_steps_of_each_reactant_and_ligand": {"MoBr4*": [{"step": "MoBr4* → MoBr2* + 2 Br*, with no saddle by assumption", "values": "as above"}, {"step": "MoBr4* → MoBr* + 3 Br*", "note": "Its top isn't a converged saddle, but is held where a learned potential's was. In DFT further bonds parted beyond its top. No minimum was found for MoBr3*, whose pieces stand for it.", "rev-vdW-DF2": [-0.85, 0.0, 12.1, 12.1, 12.1], "r²SCAN+rVV10": [-0.84, 0.0, 12.2, 12.1, 12.1], "optB88-vdW": [-0.86, 0.0, 12.1, 12.1, 12.1], "RPBE": [-1.09, 0.0, 12.1, 12.1, 12.1], "log10_prefactor": 12.1}, {"step": "MoBr4* → MoBr4(g)", "rev-vdW-DF2": [6.38, 6.38, -49.0, -37.4, -29.2], "r²SCAN+rVV10": [6.63, 6.63, -51.6, -39.5, -31.0], "optB88-vdW": [6.23, 6.23, -47.4, -36.1, -28.1], "RPBE": [4.08, 4.08, -24.5, -17.1, -12.0], "log10_prefactor": 18.7}], "CH3CH(CH3)OH*": [{"step": "CH3CH(CH3)OH* → CH3CH(CH3)O* + H*", "values": "as above"}, {"step": "CH3CH(CH3)OH* → CH3CH(CH3)OH(g)", "rev-vdW-DF2": [1.03, 1.03, 6.5, 8.3, 9.5], "r²SCAN+rVV10": [1.19, 1.19, 4.8, 6.8, 8.2], "optB88-vdW": [1.08, 1.08, 5.9, 7.8, 9.1], "RPBE": [0.13, 0.13, 13.0, 13.1, 13.1], "log10_prefactor": 17.3}, {"step": "CH3CH(CH3)OH* → CH3CH(CH2)OH* + H*", "rev-vdW-DF2": [-0.52, 0.69, 6.6, 7.6, 8.3], "r²SCAN+rVV10": [-0.64, 0.69, 6.6, 7.6, 8.3], "optB88-vdW": [-0.44, 0.77, 5.8, 6.9, 7.7], "RPBE": [-0.16, 0.97, 3.6, 5.1, 6.2], "bonds_at_the_saddle": "C–H 1.54 Å", "log10_prefactor": 13.7}]}, "the_precursor_alone": {"about": "One dose and purge of the precursor on the clean face at 400 °C, in rev-vdW-DF2's simulation.", "gases_given_off_less_taken_up_per_nm2": {"MoBr4(g)": -1.8, "Br2(g)": 0.088}, "left_on_each_nm2": {"Br*": 7.2}, "one_of_its_routes": "MoBr4(g) → Mo(s) + 4 Br*", "steps": [{"step": "MoBr4(g) → MoBr4*", "values": "as above"}, {"step": "MoBr4* → MoBr2* + 2 Br*, with no saddle by assumption", "values": "as above"}, {"step": "MoBr2* → MoBr* + Br*", "values": "as above"}, {"step": "MoBr* → Mo* + Br*", "values": "as above"}, {"step": "Mo* → Mo(s)", "values": "as above"}]}, "by_thermodynamics": {"about": "Each reactant's most favourable overall reaction by itself or with the film, whatever its rate, among the calculated solids and this network's gases, by rev-vdW-DF2's free energy at 300 °C.", "MoBr4": {"reaction": "Mo(s) + MoBr4(g) → 2 MoBr2(s)", "electronic energy, and free energy at 200, 300 and 400 °C with each gas at 1 bar, in eV": {"rev-vdW-DF2": [-2.62, -1.41, -1.17, -0.94], "r²SCAN+rVV10": [-2.61, -1.39, -1.16, -0.92], "optB88-vdW": [-2.76, -1.55, -1.31, -1.08], "RPBE": [-1.09, 0.12, 0.36, 0.59]}, "agreement": "The functionals disagree on the sign at 300 °C, where they differ by up to 1.67 eV, or 167% of its mean size."}, "CH3CH(CH3)OH": {"reaction": "13/2 Mo(s) + CH3CH(CH3)OH(g) → 3 Mo2C(s) + 1/2 MoO2(s) + 4 H2(g)", "electronic energy, and free energy at 200, 300 and 400 °C with each gas at 1 bar, in eV": {"rev-vdW-DF2": [-1.43, -3.79, -4.09, -4.41], "r²SCAN+rVV10": [-0.98, -3.34, -3.64, -3.96], "optB88-vdW": [-1.47, -3.83, -4.13, -4.45], "RPBE": [-0.16, -2.52, -2.82, -3.14]}, "agreement": "The functionals agree on the sign at 300 °C, where they differ by up to 1.31 eV, or 36% of its mean size."}}, "decomposition_in_the_gas": {"method": "Single points in Gaussian bases in our DFT code, on PBE0-D3(BJ) structures, for the single steps that a search with the learned potential OrbMol-v2 found likeliest. Saddles have transition-state theory's rates, and bonds that break without one a ceiling, from rejoining at every collision. The rates are for 10 Pa of the vapour in 100 Pa of N2, and are forward ones alone, so less is lost where the products rejoin. Surfaces, chains and routes of several steps aren't counted, and can be far faster. Against 5 measured rates of silanes' and aluminium alkyls' eliminations at high pressure, the rates were off by a mean factor of 18.1 in ωB97M-V, 19.8 in PBE0-D3(BJ) and 86.0 in r²SCAN-D4. As free-energy barriers, in ωB97M-V, 8 differences between them of over 0.2 eV (0.68 on average) were 29% off, and 100% had the right sign. So ωB97M-V missed our pass mark (tenfold, with differences under 50% off and 85% right in sign). No transition metal's rate was checked, nor the slowing at low pressure. These rates aren't in the simulation.", "MoBr4": {"fastest_at_400_°C": "MoBr4 → MoBr3 + Br", "log10 of a ceiling on the calculated channels' forward rate per second at 200, 300 and 400 °C": {"ωB97M-V": [-12.1, -7.7, -4.7], "PBE0-D3(BJ)": [-14.4, -9.6, -6.3], "r²SCAN-D4": [-16.7, -11.4, -7.8], "ωB97M(2)": [-14.8, -9.8, -6.5], "CCSD(T)": [-13.7, -9.0, -5.8]}}, "CH3CH(CH3)OH": {"fastest_at_400_°C": "CH3CH(CH3)OH → CH3CHCH2 + H2O", "log10 of the calculated channels' forward rate per second at 200, 300 and 400 °C": {"ωB97M-V": [-16.1, -10.9, -7.3], "PBE0-D3(BJ)": [-15.7, -10.5, -6.9], "r²SCAN-D4": [-14.0, -9.2, -5.6], "ωB97M(2)": [-16.6, -11.3, -7.6], "CCSD(T)": [-16.9, -11.6, -7.8]}}}}, "simulated_growth": {"about": "Simulated every 25 °C. Growth is the metal's atoms a nm² in the last cycle, and counts from 0.15. It's unlimited, as in chemical vapour deposition, if it's over 30 or if a dose of the precursor by itself still deposits over a quarter as much after 200 to 1,900 s of it, on the shared steps, which lack any traps or routes that this cycle's add. That deposit may then still be changing, by tenfold or more. What one reactant deposits otherwise is named at about that share, and etching is a net loss of the metal. Such rates assume an endless supply of gas. Self-limited growth needn't be saturated, since the cycle may clear the residues that stop a reactant by itself. A window is where growth is self-limited, the metal's share of the deposit is within 9 at.% of the film's, the precursor doesn't go on depositing with its residues, and no foreign solid is named. One is named only if it's favoured at the end of every dose (in unlimited growth, of the precursor's), among the elements and the incomplete set of compounds, nearly all binary, that were calculated. The face also has to hold over one atom a nm² of each of its foreign elements, even if only in whole ligands, so a solid may be favoured within a window too. Of several, the one that gains most for each of its atoms is named, though another may be more stable. All four functionals put every checked deposition from a halide, a carbonyl or RuO4 too far uphill, by about half of its enthalpy's mean size, so a lack of growth, or etching, may be false even where they agree.", "doubt": "Up to 400 °C the film is etched as MoBr3 in only some functionals (375 to 400 °C in RPBE), so that may be their error. At 375 °C that gas's vapour pressure is about 1e-4 Pa in rev-vdW-DF2, 1e-6 Pa in r²SCAN+rVV10, 1e-5 Pa in optB88-vdW and 1e7 Pa in RPBE.", "rev-vdW-DF2": {"outcomes": {"50 to 125 °C": "no growth of Mo, with solid MoBr2 favoured", "150 to 425 °C": "no growth of Mo", "450 to 525 °C": "unlimited growth", "550 to 650 °C": "unlimited growth, with solid C favoured"}, "°C": [100, 150, 200, 250, 300, 350, 400], "Mo in a cycle": [0, 0, 0, 0, 0, 0.02, 0.054], "Mo from the precursor alone": [0, 0, 0, 0, 0, 0.02, 0.054], "still_changing_in_the_last_cycle": "575 to 650 °C", "at_400_°C_where_the_cycles_give_no_growth": {"left_on_each_nm2": {"Br*": 7.2}, "most_limiting_step": "2 Br* → Br2(g), in the dose and purge of MoBr4. Its barrier on the bare face is 5.62 eV. Made ten times faster both ways, it raises the growth a few cycles later from 0.054 to 0.2, the most of 8 tried that pile up no residue. Over the last 20 of 200 more cycles the mean growth is 0.2 with that haste, and 0.054 without."}}, "r²SCAN+rVV10": {"outcomes": {"50 to 150 °C": "no growth of Mo, with solid MoBr2 favoured", "175 to 525 °C": "no growth of Mo", "550 °C": "unlimited growth", "575 to 650 °C": "unlimited growth, with solid C favoured"}, "°C": [100, 150, 200, 250, 300, 350, 400], "Mo in a cycle": [0, 0, 0, 0, 0, 0, 0], "Mo from the precursor alone": [0, 0, 0, 0, 0, 0, 0], "still_changing_in_the_last_cycle": "625 to 650 °C", "at_400_°C_where_the_cycles_give_no_growth": {"left_on_each_nm2": {"Br*": 7.2}, "most_limiting_step": "Br* → Br(g), in the dose and purge of MoBr4. Its barrier on the bare face is 4.24 eV. Made ten times faster both ways, it raises the growth a few cycles later from 0.00013 to 0.0011, the most of 9 tried that pile up no residue. Over the last 20 of 200 more cycles the mean growth is 0.0011 with that haste, and 0.00013 without."}}, "optB88-vdW": {"outcomes": {"50 to 150 °C": "no growth of Mo, with solid MoBr2 favoured", "175 to 450 °C": "no growth of Mo", "475 °C": "unlimited growth, with solid MoBr2 favoured", "500 to 525 °C": "unlimited growth", "550 to 650 °C": "unlimited growth, with solid C favoured"}, "°C": [100, 150, 200, 250, 300, 350, 400], "Mo in a cycle": [0, 0, 0, 0, 0, 0.0088, 0.022], "Mo from the precursor alone": [0, 0, 0, 0, 0, 0.0088, 0.022], "still_changing_in_the_last_cycle": "625 to 650 °C", "at_400_°C_where_the_cycles_give_no_growth": {"left_on_each_nm2": {"Br*": 7.2}, "most_limiting_step": "2 Br* → Br2(g), in the dose and purge of MoBr4. Its barrier on the bare face is 5.60 eV. Made ten times faster both ways, it raises the growth a few cycles later from 0.022 to 0.096, the most of 10 tried that pile up no residue. Over the last 20 of 200 more cycles the mean growth is 0.096 with that haste, and 0.022 without."}}, "RPBE": {"outcomes": {"50 to 350 °C": "no growth of Mo", "375 to 600 °C": "etching", "625 to 650 °C": "etching, with solid Mo2C favoured"}, "°C": [100, 150, 200, 250, 300, 350, 400], "Mo in a cycle": [0, 0, 0, 0, 0, -0.1, -1.0], "Mo from the precursor alone": [0, 0, 0, 0, 0, -0.1, -1.0], "at_350_°C_where_the_cycles_give_no_growth": {"left_on_each_nm2": {"Br*": 7.1}}}, "rev-vdW-DF2, if every adsorbate crowds every other": {"50 to 125 °C": "no growth of Mo, with solid MoBr2 favoured", "150 to 425 °C": "no growth of Mo", "450 to 600 °C": "unlimited growth", "625 to 650 °C": "unlimited growth, with solid C favoured"}, "rev-vdW-DF2, if a metal atom can join or leave the film with one halogen, as at a kink": {"50 to 125 °C": "no growth of Mo, with solid MoBr2 favoured", "150 to 425 °C": "no growth of Mo", "450 to 525 °C": "unlimited growth", "550 to 650 °C": "unlimited growth, with solid C favoured"}}, "one_simulated_cycle": {"about": "Cycle 100 of rev-vdW-DF2's simulation at 400 °C, on each nm². Only the largest amounts are given.", "doses": [{"dose": "MoBr4", "gases_given_off_less_taken_up": {"Br2(g)": 0.11, "MoBr4(g)": -0.056}, "left_after_its_purge": {"Br*": 7.2}}, {"dose": "CH3CH(CH3)OH", "gases_given_off_less_taken_up": {"CH3CH(CH3)OH(g)": -0.013, "CH3C(CH3)O(g)": 0.013, "H2(g)": 0.013}, "left_after_its_purge": {"Br*": 7.2}}]}, "simulated_window_up_to_400_°C": {"rev-vdW-DF2": "none", "r²SCAN+rVV10": "none", "optB88-vdW": "none", "RPBE": "none", "agreement": "No functional has one.", "rev-vdW-DF2, if every adsorbate crowds every other": "none", "rev-vdW-DF2, if a metal atom can join or leave the film with one halogen, as at a kink": "none"}}